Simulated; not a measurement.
{"material": "amorphous SiO₂/largely crystalline HfO₂ with an oxide layer of 75% Al and 25% Lu", "family": "dipole layers between amorphous silica and largely crystalline hafnia", "design": {"dopant": "Al", "codopant": "Lu", "share": 25}, "added_cations_1e14_per_cm2": {"Al": 5.44, "Lu": 1.81}, "method": "Learned potentials made this structure. NEP89 quenched the two films, and PET-MAD relaxed them, and then, with every mass set to 25 u, melted the middle of the stack at 5000 K, held it at 3200 K for 4.5 ps, cooled it to 1400 K in 9 ps and then to 100 K, and relaxed it. r²SCAN at 500 eV (PAW, Γ point, dipole correction) then relaxed it for up to 12 steps, towards 0.12 eV/Å. Atoms tagged 0 stayed where the potentials put them, and those tagged 2 moved as one body. The undoped stacks' and crystalline oxides' values were calculated beforehand in the DFT code, with the same PAW files. A threshold shift is the vacuum step of a blank, which is the same stack with a layer of HfO₂, less this stack's.", "check_against_measurements": "This method missed its check: for six elements, differences between mean shifts were 0.32 V off, where 0.25 was allowed and predicting no change gives 0.44. That supports a large change's direction, and not its size. The other quantities are unchecked. Measured with Al alone, in other stacks: +40 mV for each 10¹⁴/cm² (Suarez-Segovia et al., IEEE Electron Device Letters), and +0.12 V for 0.56 nm of its oxide (Zheng et al., IEEE Transactions on Electron Devices, 2022). No measured shift was compared for Lu.", "limits": "There is no silicon channel, gate metal or fixed charge, and the layer was put at the interface by hand. The potentials have no explicit long-range electrostatics. PET-MAD's energies favour large dipoles more than r²SCAN's do, so it probably exaggerates differences between layers. The slab's free faces can set its gap. The melt's height is fixed by an assumed volume for each oxide, which the added thickness mostly repeats.", "note": "This is one small glass. Its step scatters from glass to glass by 0.6 to 1.2 V, depending on the layer, so only the mean of many is a prediction. A state's shares are as the DFT code divides it among the atoms, and another division would give other shares.", "zero_of_the_shifts": "The blank only adds HfO₂ to HfO₂, which should shift nothing, yet its vacuum step lies 0.26 ± 0.05 V from that of the stack with no layer, for an unknown cause. So the zero of these shifts is unsure by about that much, and those from the blank were mostly more negative than the measured ones. This layer's mean shift is negative from the blank and positive from the stack with no layer, so the calculation doesn't show which way it moves a threshold.", "threshold_shift_of_all_cells_V": {"mean": -0.041, "standard_error": 0.077, "cells": 127, "mean_from_the_stack_with_no_layer": 0.223}, "r2SCAN": {"vacuum_step_hafnia_less_silica_eV": -0.884, "slab_gap_eV": 4.416, "highest_filled_state_shares": {"Si": 0.0, "O": 0.96, "Hf": 0.04, "Lu": 0.0, "Al": 0.0}, "lowest_empty_state_shares": {"Si": 0.1, "O": 0.64, "Hf": 0.13, "Lu": 0.04, "Al": 0.09}, "threshold_shift_V": -0.509, "largest_force_left_eV_per_angstrom": 0.1, "dopants": {"Al": {"effective_coordination_number": 4.39, "oxygen_bond_angstrom": 1.8, "share_of_its_oxygens_on_Si": 0.5, "share_of_its_oxygens_on_Hf": 0.55}, "Lu": {"effective_coordination_number": 4.81, "oxygen_bond_angstrom": 2.163, "share_of_its_oxygens_on_Si": 0.33, "share_of_its_oxygens_on_Hf": 0.67}}, "Si_O_Si_bridges": 40, "oxygens_on_one_Si": 16, "O_O_bonds": 0}, "structure_from_the_learned_potentials": {"cell_angstrom": [10.5, 10.5, 29.0], "elements": "Si O O O O O O O O O Si Si O Si O O O O O Si O O Si Si Si O O Si O O O O O Si Si Si Si O O O Si O Si O O Si O Si O O O O O O O Si Si O O Si O Si Si O O Si O O O O O Si Hf Hf O Hf Hf O O O Hf O Hf O O O O O O O O O O O Hf Hf O O O O O O O O O O O Hf O O O Hf O Hf Hf O Hf O O Hf O Hf Hf O O Hf O O Hf O O Hf Hf O Hf O O O Hf O Hf O O Hf Lu Lu O Al O Al O O O Al Al O O O Al Al O O O O", "tags": "01001000000011111010000110011010001111010101011010101011001001100001111011121212221222222221112211222112122112121211121212221112211121211112122111111111111111111111", "positions_angstrom": [[1.001, 0.464, 6.42], [0.872, 9.113, 9.796], [0.733, 9.462, 5.794], [10.414, 1.648, 6.079], [10.402, 8.255, 11.914], [9.079, 9.995, 8.758], [3.467, 5.588, 7.633], [7.79, 6.24, 5.432], [2.524, 7.428, 5.807], [0.857, 7.606, 7.745], [3.625, 1.691, 6.884], [9.263, 5.832, 6.015], [8.018, 1.98, 13.102], [4.222, 8.199, 10.674], [1.125, 2.066, 17.6], [6.729, 4.885, 12.214], [8.366, 6.735, 11.534], [1.061, 4.887, 7.982], [0.148, 0.932, 10.455], [0.24, 6.236, 8.375], [2.949, 3.075, 7.371], [9.174, 3.035, 8.112], [0.988, 7.881, 6.143], [8.041, 5.199, 11.36], [5.414, 4.27, 12.863], [4.939, 6.402, 5.484], [7.831, 2.153, 6.054], [8.936, 2.601, 11.892], [0.312, 6.507, 9.982], [4.55, 7.909, 7.565], [4.78, 1.9, 10.224], [6.599, 3.22, 8.112], [0.977, 0.293, 8.026], [2.572, 4.368, 8.245], [8.525, 2.657, 16.581], [0.07, 10.386, 9.266], [0.619, 6.785, 16.081], [7.822, 9.102, 10.683], [10.41, 6.859, 5.423], [4.484, 8.376, 12.251], [3.802, 6.824, 6.6], [8.189, 2.395, 10.433], [9.294, 2.764, 6.488], [7.845, 4.85, 9.782], [5.089, 1.95, 6.216], [8.623, 8.276, 11.861], [2.89, 3.935, 9.74], [7.906, 3.385, 9.089], [10.335, 1.977, 12.654], [3.947, 0.714, 8.118], [1.863, 10.174, 12.708], [9.305, 6.053, 7.639], [2.542, 2.11, 11.591], [6.349, 5.993, 7.594], [4.366, 4.013, 11.705], [3.623, 2.927, 10.79], [7.565, 9.588, 9.088], [6.233, 4.165, 5.658], [8.357, 8.754, 13.345], [6.339, 5.727, 5.988], [6.504, 0.295, 8.862], [4.929, 0.531, 9.357], [1.038, 7.812, 10.652], [2.498, 0.951, 5.973], [7.126, 8.416, 8.069], [6.422, 2.822, 6.525], [9.533, 4.225, 5.763], [9.192, 4.208, 11.958], [5.359, 7.304, 9.871], [9.969, 5.858, 16.737], [4.358, 9.715, 10.096], [5.906, 7.376, 8.3], [1.627, 3.058, 19.351], [8.705, 8.435, 19.35], [6.896, 9.202, 19.861], [8.681, 7.012, 23.149], [5.288, 9.56, 15.922], [1.678, 8.267, 21.564], [3.182, 3.052, 15.484], [1.681, 0.292, 21.759], [3.43, 9.679, 22.048], [5.18, 8.267, 21.566], [4.87, 3.862, 15.72], [10.434, 5.863, 23.572], [3.43, 3.056, 23.519], [8.681, 5.54, 21.763], [10.43, 8.302, 23.521], [5.179, 3.016, 21.563], [6.926, 3.055, 23.518], [6.93, 8.305, 23.524], [3.432, 0.616, 23.573], [1.809, 9.983, 18.027], [9.285, 9.276, 17.48], [5.382, 6.768, 18.369], [3.431, 4.427, 22.048], [10.43, 9.677, 22.051], [9.755, 2.663, 15.452], [1.472, 5.701, 15.192], [10.431, 3.054, 23.517], [6.93, 0.615, 23.577], [1.681, 3.017, 21.563], [6.918, 8.54, 15.866], [8.648, 3.782, 17.777], [3.431, 5.865, 23.575], [3.512, 4.193, 19.944], [8.68, 8.267, 21.566], [5.182, 0.291, 21.759], [0.003, 0.444, 18.208], [1.997, 7.807, 13.421], [5.179, 5.541, 21.759], [4.02, 5.615, 16.334], [6.93, 9.678, 22.053], [5.45, 0.706, 15.004], [1.682, 7.012, 23.146], [5.276, 2.823, 19.503], [10.347, 1.703, 19.744], [8.714, 9.181, 15.409], [8.68, 0.291, 21.764], [3.87, 8.753, 14.831], [5.181, 1.762, 23.146], [6.979, 4.044, 19.962], [8.68, 1.763, 23.148], [5.18, 7.012, 23.149], [6.929, 5.866, 23.573], [3.449, 1.756, 19.16], [3.795, 5.513, 18.328], [1.893, 4.535, 17.979], [10.431, 0.615, 23.573], [1.682, 1.764, 23.146], [3.184, 7.054, 19.505], [10.381, 4.243, 19.897], [1.595, 8.198, 19.193], [6.929, 4.428, 22.048], [10.448, 7.087, 19.412], [10.432, 4.428, 22.047], [3.4, 9.514, 19.971], [7.961, 6.717, 18.877], [8.758, 1.406, 17.609], [8.422, 2.564, 19.535], [1.683, 5.542, 21.756], [9.449, 5.535, 18.605], [3.426, 8.306, 23.518], [8.68, 3.016, 21.564], [5.089, 8.308, 19.436], [1.315, 3.66, 16.111], [3.32, 6.613, 14.621], [5.043, 3.794, 17.77], [3.329, 0.129, 18.608], [1.584, 7.452, 17.205], [1.208, 1.095, 11.835], [10.358, 10.301, 14.395], [6.752, 1.528, 19.423], [10.44, 9.579, 19.857], [9.497, 1.339, 14.188], [6.773, 1.723, 14.459], [4.805, 5.262, 13.985], [7.076, 2.87, 15.869], [2.663, 7.58, 10.646], [0.596, 8.878, 13.582], [3.202, 9.091, 13.192], [10.397, 7.884, 15.066], [4.69, 9.76, 17.839], [8.102, 0.588, 15.095], [5.649, 2.989, 13.816]]}, "structure_after_r2SCAN": {"cell_angstrom": [10.5, 10.5, 29.0], "elements": "Si O O O O O O O O O Si Si O Si O O O O O Si O O Si Si Si O O Si O O O O O Si Si Si Si O O O Si O Si O O Si O Si O O O O O O O Si Si O O Si O Si Si O O Si O O O O O Si Hf Hf O Hf Hf O O O Hf O Hf O O O O O O O O O O O Hf Hf O O O O O O O O O O O Hf O O O Hf O Hf Hf O Hf O O Hf O Hf Hf O O Hf O O Hf O O Hf Hf O Hf O O O Hf O Hf O O Hf Lu Lu O Al O Al O O O Al Al O O O Al Al O O O O", "tags": "01001000000011111010000110011010001111010101011010101011001001100001111011121212221222222221112211222112122112121211121212221112211121211112122111111111111111111111", "positions_angstrom": [[1.001, 0.464, 6.42], [0.87, 9.126, 9.823], [0.733, 9.462, 5.794], [10.414, 1.648, 6.079], [10.28, 8.284, 11.875], [9.079, 9.995, 8.758], [3.467, 5.588, 7.633], [7.79, 6.24, 5.432], [2.524, 7.428, 5.807], [0.857, 7.606, 7.745], [3.625, 1.691, 6.884], [9.263, 5.832, 6.015], [7.879, 1.96, 13.047], [4.193, 8.188, 10.648], [0.816, 2.03, 17.505], [6.718, 4.794, 12.232], [8.295, 6.705, 11.513], [1.061, 4.887, 7.982], [0.151, 0.964, 10.439], [0.24, 6.236, 8.375], [2.949, 3.075, 7.371], [9.174, 3.035, 8.112], [0.988, 7.881, 6.143], [8.006, 5.165, 11.363], [5.351, 4.23, 12.82], [4.939, 6.402, 5.484], [7.831, 2.153, 6.054], [8.856, 2.583, 11.887], [0.282, 6.518, 9.981], [4.55, 7.909, 7.565], [4.728, 1.884, 10.244], [6.599, 3.22, 8.112], [0.977, 0.293, 8.026], [2.572, 4.368, 8.245], [8.257, 2.626, 16.5], [0.07, 10.393, 9.272], [0.435, 6.722, 15.968], [7.76, 9.091, 10.662], [10.41, 6.859, 5.423], [4.395, 8.366, 12.236], [3.802, 6.824, 6.6], [8.146, 2.381, 10.413], [9.294, 2.764, 6.488], [7.833, 4.843, 9.779], [5.089, 1.95, 6.216], [8.537, 8.247, 11.831], [2.811, 3.896, 9.737], [7.906, 3.385, 9.089], [10.22, 1.928, 12.66], [3.947, 0.714, 8.118], [1.764, 10.193, 12.742], [9.305, 6.053, 7.639], [2.498, 2.141, 11.652], [6.349, 5.993, 7.594], [4.331, 4.078, 11.616], [3.571, 2.923, 10.797], [7.565, 9.588, 9.088], [6.233, 4.165, 5.658], [8.194, 8.704, 13.3], [6.339, 5.727, 5.988], [6.504, 0.295, 8.862], [4.927, 0.528, 9.36], [1.008, 7.814, 10.673], [2.498, 0.951, 5.973], [7.126, 8.416, 8.069], [6.422, 2.822, 6.525], [9.533, 4.225, 5.763], [9.168, 4.182, 11.952], [5.348, 7.295, 9.866], [9.747, 5.801, 16.562], [4.365, 9.706, 10.086], [5.906, 7.376, 8.3], [1.299, 3.024, 19.252], [8.386, 8.371, 19.243], [6.57, 9.122, 19.753], [8.33, 6.966, 23.048], [5.066, 9.488, 15.872], [1.326, 8.221, 21.463], [2.948, 2.99, 15.375], [1.329, 0.246, 21.658], [3.078, 9.633, 21.947], [4.828, 8.221, 21.465], [4.641, 3.787, 15.64], [10.082, 5.817, 23.471], [3.078, 3.01, 23.418], [8.329, 5.494, 21.662], [10.079, 8.256, 23.42], [4.827, 2.97, 21.462], [6.575, 3.009, 23.418], [6.578, 8.259, 23.423], [3.08, 0.57, 23.472], [1.486, 9.934, 17.93], [9.015, 9.241, 17.394], [5.059, 6.734, 18.266], [3.079, 4.382, 21.947], [10.079, 9.631, 21.95], [9.499, 2.639, 15.39], [1.28, 5.658, 15.054], [10.079, 3.008, 23.416], [6.578, 0.569, 23.476], [1.329, 2.971, 21.462], [6.708, 8.501, 15.796], [8.349, 3.765, 17.673], [3.079, 5.819, 23.474], [3.176, 4.163, 19.829], [8.328, 8.221, 21.465], [4.831, 0.245, 21.658], [-0.307, 0.408, 18.137], [1.846, 7.779, 13.249], [4.828, 5.496, 21.659], [3.752, 5.546, 16.214], [6.578, 9.632, 21.952], [5.246, 0.603, 14.909], [1.33, 6.966, 23.045], [4.948, 2.772, 19.411], [10.03, 1.674, 19.661], [8.51, 9.12, 15.33], [8.328, 0.245, 21.663], [3.663, 8.646, 14.794], [4.829, 1.716, 23.046], [6.629, 4.003, 19.857], [8.328, 1.717, 23.047], [4.828, 6.966, 23.048], [6.577, 5.82, 23.472], [3.115, 1.706, 19.066], [3.466, 5.484, 18.208], [1.555, 4.499, 17.866], [10.079, 0.569, 23.472], [1.33, 1.718, 23.045], [2.875, 7.009, 19.427], [10.035, 4.208, 19.789], [1.292, 8.16, 19.122], [6.577, 4.382, 21.947], [10.145, 7.054, 19.32], [10.08, 4.382, 21.946], [3.053, 9.477, 19.87], [7.701, 6.674, 18.645], [8.457, 1.373, 17.524], [8.097, 2.553, 19.438], [1.331, 5.496, 21.655], [9.214, 5.51, 18.434], [3.075, 8.26, 23.417], [8.328, 2.971, 21.463], [4.751, 8.266, 19.34], [1.064, 3.601, 15.992], [3.152, 6.512, 14.458], [4.729, 3.742, 17.674], [3.004, 0.083, 18.505], [1.365, 7.348, 17.142], [1.151, 1.123, 11.862], [10.189, 10.274, 14.375], [6.433, 1.497, 19.309], [10.104, 9.544, 19.77], [9.307, 1.285, 14.154], [6.561, 1.64, 14.368], [4.755, 5.22, 13.946], [6.817, 2.81, 15.769], [2.641, 7.565, 10.572], [0.472, 8.885, 13.554], [3.081, 9.065, 13.149], [10.263, 7.871, 14.985], [4.384, 9.731, 17.753], [7.893, 0.521, 15.003], [5.442, 2.885, 13.7]]}, "run_times": ["melt and quench of 2 cells with the learned potential PET-MAD, 64 runs (164 atoms): 2,126 to 6,002 s each on 4 vCPUs (AMD EPYC, Intel Xeon).", "r²SCAN relaxation, 128 runs (164 atoms): 113 to 1,000 s each on 16 vCPUs (AMD EPYC, Intel Xeon).", "HSE06 single point, 4 runs (164 atoms): 379 to 558 s each on 16 vCPUs (AMD EPYC)."]}